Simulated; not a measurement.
{"formula": "NdMn2Si2", "space_group": "I4/mmm", "property": "core-level shift in X-ray photoemission", "of": {"line": "Nd 3d", "reference": "fcc neodymium, in space group 225"}, "method": {"name": "r²SCAN without spin–orbit coupling, with a core electron lifted to the Fermi level on one atom in a supercell of 40 atoms, and the valence electrons relaxed (ΔSCF). Our own script subtracts the reference crystal's result", "program": "VASP 6.6.1", "known_error": "We have set no line of Nd against a measurement, and it may miss by more than other elements' did. Our only tests on magnets were ten lines of Fe, Co, Ni, NiO, Co₃Sn₂S₂, CuBi₂O₄ and VN (to which r²SCAN gives moments), of which divalent Cu's lay 1.5 eV below the measured one, and the others from 0.7 below to 0.4 above, while in ionic oxides without moments most lines were about 1 eV too high."}, "notes": ["The 4f shell of Nd is frozen as in the trivalent ion, so it neither screens a hole nor couples to it. A real line is a multiplet, and lies several eV away if the ion has another valence.", "A positive shift is a higher binding energy than the reference's. The initial-state part is from the level's depth in the ground state, and the screening part is positive where the hole is screened less well than in the reference. Satellites, vibrations and surfaces are left out.", "The level's depth is from the crystal's own cell, and the screening part from two runs of the supercell with the same settings, with the hole and without. There the hole's atom is a species of its own, and the others may have softer PAW files.", "The reference was calculated at its structure as relaxed in r²SCAN.", "The remaining notes are on the crystal's structure and ground state.", "Nd is calculated as trivalent, with its 4f electrons held in the core, so their moment and levels are left out. Its PAW file is pslibrary's, regenerated with an added f projector that was set by agreement with VASP.", "r²SCAN can give a metal moments that are too large, or that the real one lacks, and can choose the wrong order.", "r²SCAN's large moments on Mn made several metals' volumes over 5% too large in our tests."], "values": {"binding_energy_shift_eV": 0.4, "initial_state_part_eV": -0.07, "screening_part_eV": 0.47, "counted_from": "the Fermi level", "reference_counted_from": "the Fermi level"}, "structure": {"cell": {"a": 4.123, "c": 10.457}, "sites": [["Nd", "2a", 0, 0, 0], ["Mn", "4d", 0, 0.5, 0.25], ["Si", "4e", 0, 0, 0.3826]], "relaxed_in": "r²SCAN", "starting_structure": "a measured one from the Crystallography Open Database"}, "ground_state": {"method": "r²SCAN", "program": "our DFT code", "energy_above_hull_meV_per_atom": 0, "magnetic_order_without_4f_moments": "antiferromagnetic"}, "notes_on_the_results": {"notes": ["Only the shift is given, since we have no measured line of the reference to set a scale.", "The spins were started in the crystal's antiferromagnetic order. The reference, fcc neodymium, is calculated with no moments allowed, so any shift includes what the moments themselves do."]}, "run_times": {"this_property": ["VASP, r²SCAN ground state with its core levels, 2 runs: 16 s (1 atom, 18×18×18 k-mesh) and 1.7 min (5 atoms, 972 k-points, spin-polarised) on 16 vCPUs (AMD EPYC).", "VASP, r²SCAN ΔSCF core-level binding energy from a ground state and a core-hole run, 2 runs: 4.2 min (27 atoms, 3×3×3 k-mesh) and 15 min (40 atoms, 32 k-points, spin-polarised) on 16 vCPUs (AMD EPYC).", "Together these used 5.6 vCPU-hours.", "Its runs, timed or not, include those on its reference."]}}